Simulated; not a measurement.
{"formula": "Cs4Mn3F10", "space_group": "I4/mmm", "property": "Bader charges", "method": {"name": "r²SCAN+U (U = 1.7 eV on Mn), with Bader's analysis of the density", "program": "our DFT code", "known_error": "In our tests on over 100 crystals, our DFT code's and VASP's mean charges of an element differed by 0.01 e in the median, and by about 0.3 e at most, in perchlorates, where our DFT code's match a calculation with all the electrons."}, "notes": ["A Bader charge is not an oxidation state: in a salt it's usually smaller, and in an alloy it also counts how the atoms share the space.", "Our own script averages the atoms' charges, and gives any maximum of the density on a bond between two like atoms of a non-metal or metalloid to those atoms.", "The remaining notes are on the crystal's structure and ground state.", "In our tests on five chlorides and bromides, the gap in r²SCAN with a U was up to 1.5 eV too narrow. We have tested no fluoride, whose gap may be several eV too narrow.", "r²SCAN+U can choose the wrong magnetic order, or give one to a crystal that really has none."], "structure": {"cell": {"a": 4.336, "c": 32.035}, "sites": [["Cs", "4e", 0, 0, 0.2966], ["Cs", "4e", 0, 0, 0.4323], ["Mn", "2a", 0, 0, 0], ["Mn", "4e", 0, 0, 0.1352], ["F", "4c", 0, 0.5, 0], ["F", "4e", 0, 0, 0.0675], ["F", "4e", 0, 0, 0.2005], ["F", "8g", 0, 0.5, 0.1358]], "relaxed_in": "r²SCAN+U (U = 1.7 eV on Mn)", "starting_structure": "a calculated one from the Alexandria database"}, "values": {"mean_charges_e": {"Cs": 0.91, "Mn": 1.64, "F": -0.86}, "mean_basin_volumes_Å3": {"Cs": 31.5, "Mn": 10.1, "F": 14.5}}, "ground_state": {"method": "r²SCAN+U", "program": "our DFT code", "energy_above_hull_meV_per_atom": 1, "magnetic_order": "antiferromagnetic"}, "run_times": {"this_property": ["Our DFT code, r²SCAN+U single point with Bader charges (34 atoms, 72 k-points, spin-polarised): 79 s on 16 vCPUs (Intel Xeon)."]}}